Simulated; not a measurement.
{"formula": "NaCrSi2O6", "space_group": "C2/c", "property": "the elastic constants, and the bulk, shear and Young's moduli", "method": {"name": "small strains, starting from the crystal as relaxed in r²SCAN+D3", "program": "our DFT code", "run_in": "r²SCAN+D3", "as_run": ["Our DFT code strained the relaxed crystal, in r²SCAN+D3."], "in_general": "The cell is strained slightly along each independent direction, its atoms are relaxed, and the elastic constants are read from the stresses, in the ground state's own method and magnetic order. The moduli are Hill's means for a dense polycrystal at 0 K. They say how a perfect crystal gives at first, and nothing of when it yields or breaks. Our DFT code, VASP or ABINIT gives the forces and stresses, and our own scripts fit the constants to them. Outside our DFT code they also relax the atoms, and they correct VASP's stress for its cutoff."}, "notes": ["Our DFT code strained the relaxed crystal, in r²SCAN+D3."], "values": {"bulk_modulus_in_GPa": 135, "shear_modulus_in_GPa": 81, "Young's_modulus_in_GPa": 203}, "structure": {"cell": {"a": 9.551, "b": 8.674, "c": 5.258, "beta": 107.56}, "sites": [["Na", "4e", 0, 0.1999, 0.25], ["Cr", "4e", 0, 0.592, 0.25], ["Si", "8f", 0.207, 0.0919, 0.765], ["O", "8f", 0.1138, 0.4196, 0.1375], ["O", "8f", 0.1395, 0.26, 0.693], ["O", "8f", 0.1458, 0.011, 0.9911]], "relaxed_in": "r²SCAN+D3", "starting_structure": "a measured one from the Crystallography Open Database"}, "notes_on_the_results": {"notes": ["Elastic constants in GPa (atoms relaxed under strains of about 1%, x along a and y in the plane of a and b): C₁₁ = 239, C₁₂ = 95.0, C₁₃ = 61.8, C₂₂ = 227, C₂₃ = 72.6, C₃₃ = 308, C₄₄ = 76.0, C₅₅ = 58.1, C₆₆ = 105, C₁₅ = 16.0, C₂₅ = 10.0, C₃₅ = 13.6, C₄₆ = −0.3.", "A polycrystal, by Hill's mean: bulk modulus 135 GPa, shear modulus 81.2 GPa, Young's modulus 203 GPa, Poisson's ratio 0.25."]}, "run_times": {"this_calculation": ["Our DFT code, r²SCAN+D3 relaxation in a fixed cell for the elastic constants, 9 runs (20 atoms, 90 k-points, spin-polarised): from 10 s (3 steps) to 39 s (5 steps) on 16 vCPUs, summing to 4.2 min."]}}